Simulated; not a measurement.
{"series": "Loss of Et from M(O)Et3 as a radical, in the gas", "what_changes": "the central atom, M", "about": "These values are gathered from the members' own records, and the series may have further members that aren't given here. A pair of members is compared in the methods that have both. The methods disagree on it if two put it in opposite orders, each by more than any stated margin, and it's otherwise too close to tell if one is within that margin. Signs are counted likewise. A percentage is null where the mean size is within the margin. Agreement between methods doesn't show that they're right.", "quantities": [{"quantity": "the reaction's enthalpy at 298 K, in kJ/mol", "methods_and_checks": ["Single points, in Gaussian bases, on PBE0-D3(BJ) structures, with shared vibrational and spin–orbit terms. CCSD(T) is in a triple-zeta basis, with MP2's correction to quadruple zeta. A member may never have been made. The check that follows covers only the members that are marked as within it. On 30 measured transition metals' bond enthalpies (nearly all to F, Cl or methyl, and none of them to Zr or Hf), ωB97M-V is off by a mean of 18 kJ/mol (4.8%), and passes the marks that were set beforehand."], "members": [{"member": "V(O)Et3", "note": "It's within the check.", "ωB97M-V": 186.3, "PBE0-D3(BJ)": 186.3, "r²SCAN-D4": 200.4, "ωB97M(2)": 217.1, "CCSD(T)": 204.5}, {"member": "Nb(O)Et3", "ωB97M-V": 254.8, "PBE0-D3(BJ)": 249.6, "r²SCAN-D4": 240.3, "ωB97M(2)": 261.6, "CCSD(T)": 261.0}, {"member": "Ta(O)Et3", "note": "It's within the check.", "ωB97M-V": 310.6, "PBE0-D3(BJ)": 299.3, "r²SCAN-D4": 286.4, "ωB97M(2)": 312.8, "CCSD(T)": 309.3}], "agreement": {"margin": 4.0, "all methods": {"on_each_member's_sign": {"agree": 3, "disagree": 0}, "on_each_pair's_order": {"agree": 3, "disagree": 0}}, "PBE0-D3(BJ) against ωB97M-V": {"on_each_member's_sign": {"agree": 3, "disagree": 0}, "on_each_pair's_order": {"agree": 3, "disagree": 0}, "mean_difference": -5.5, "mean_absolute_difference_as_percent_of_the_mean_size": 2.2, "mean_absolute_difference_in_changes_between_members_as_percent_of_their_mean_size": 9.1}, "r²SCAN-D4 against ωB97M-V": {"on_each_member's_sign": {"agree": 3, "disagree": 0}, "on_each_pair's_order": {"agree": 3, "disagree": 0}, "mean_difference": -8.2, "mean_absolute_difference_as_percent_of_the_mean_size": 7.0, "mean_absolute_difference_in_changes_between_members_as_percent_of_their_mean_size": 30.8}, "ωB97M(2) against ωB97M-V": {"on_each_member's_sign": {"agree": 3, "disagree": 0}, "on_each_pair's_order": {"agree": 3, "disagree": 0}, "mean_difference": 13.3, "mean_absolute_difference_as_percent_of_the_mean_size": 5.3, "mean_absolute_difference_in_changes_between_members_as_percent_of_their_mean_size": 23.0}, "CCSD(T) against ωB97M-V": {"on_each_member's_sign": {"agree": 3, "disagree": 0}, "on_each_pair's_order": {"agree": 3, "disagree": 0}, "mean_difference": 7.7, "mean_absolute_difference_as_percent_of_the_mean_size": 3.4, "mean_absolute_difference_in_changes_between_members_as_percent_of_their_mean_size": 15.7}}}, {"quantity": "the length of the bond that breaks, in Å", "methods_and_checks": ["Relaxed in PBE0-D3(BJ), in the DFT code. On 33 measured gas-phase bond lengths, PBE0-D3(BJ) is off by a mean of 0.009 Å (0.5%), and passes the marks that were set beforehand."], "members": [{"member": "V(O)Et3", "PBE0-D3(BJ)": 2.013}, {"member": "Nb(O)Et3", "PBE0-D3(BJ)": 2.157}, {"member": "Ta(O)Et3", "PBE0-D3(BJ)": 2.151}]}]}